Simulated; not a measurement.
{"formula": "KNaO", "space_group": "P4/nmm", "property": "phonon spectrum", "method": {"name": "harmonic phonons by finite displacements in r²SCAN", "program": "The DFT code for the forces and phonopy 4.13 for the interpolation, with our own scripts for the force constants and sums", "known_error": "In our tests of r²SCAN on insulators without moments, the highest optical frequency at Γ, without any longitudinal shift, was typically 1.3% from the measured one (91 crystals) and the entropy at 298 K 1.2% (62), with nine in ten within about 6 and 4%, but one soft polar mode was 30% too low."}, "notes": ["The force constants are from frozen waves at 10 distinct wavevectors, on a superlattice that is at least 15 Å across.", "The LO–TO splitting is from Born charges and ε∞ found by perturbation theory with r²SCAN.", "The optical frequencies at Γ are without the shift of the longitudinal modes.", "The sums over the modes are given whether or not the crystal survives to each temperature, and leave out anharmonicity and thermal expansion.", "An instability between the calculated wavevectors could be missed, as could a weak one to a uniform strain.", "The Debye temperature is that of a Debye spectrum with the same mean frequency, and can lie far from the usual one, which rests on the sound waves.", "The dispersion's lines are in the reciprocal axes of the conventional cell, and run from Γ up to the wave that doubles the primitive cell. A point with * is interpolated, which is least sure for the lowest branches, and can make a real mode imaginary. At ζ = 0 the longitudinal modes have their shift for that direction.", "The remaining notes are on the crystal's structure and ground state.", "The gap in r²SCAN is typically 20 to 30% too narrow, by our tests."], "structure": {"origin_choice": 2, "cell": {"a": 3.966, "c": 6.175}, "sites": [["K", "2c", 0.25, 0.25, 0.365], ["Na", "2a", 0.75, 0.25, 0], ["O", "2c", 0.25, 0.25, 0.7937]], "relaxed_in": "r²SCAN", "starting_structure": "a calculated one from the Materials Project"}, "values": {"has_imaginary_modes": false, "highest_frequency_cm-1": 430, "optical_frequencies_at_gamma_cm-1": [88, 88, 118, 118, 170, 186, 214, 224, 224, 268, 268, 293, 293, 310, 340], "highest_longitudinal_frequency_at_gamma_cm-1": 430, "frequencies_at_zone_boundary_cm-1": {"M": [23, 23, 140, 140, 156, 156, 165, 165, 208, 208, 253, 253, 266, 266, 321, 321, 322, 322], "Z": [54, 54, 59, 59, 126, 126, 130, 137, 186, 193, 224, 224, 268, 268, 292, 292, 382, 420], "R": [74, 74, 90, 90, 138, 138, 167, 167, 200, 200, 244, 244, 278, 278, 283, 283, 368, 368], "A": [77, 77, 112, 112, 119, 119, 165, 165, 228, 228, 271, 271, 287, 287, 313, 313, 314, 314], "X": [86, 86, 98, 98, 145, 145, 169, 169, 205, 205, 244, 244, 278, 278, 287, 287, 356, 356]}, "dispersion_cm-1": {"(ζ, 0, 0)": {"ζ = 0": [0, 0, 0, 88, 118, 118, 125, 170, 186, 214, 224, 224, 268, 293, 293, 310, 340, 411], "ζ = 1/8*": [26, 31, 55, 94, 116, 119, 124, 173, 190, 214, 221, 242, 269, 288, 291, 308, 335, 408], "ζ = 1/4*": [55, 59, 90, 109, 114, 122, 135, 174, 205, 210, 214, 271, 275, 281, 287, 304, 319, 398], "ζ = 3/8*": [72, 86, 99, 99, 130, 141, 153, 183, 192, 213, 224, 262, 275, 282, 288, 300, 325, 381], "ζ = 1/2": [86, 86, 98, 98, 145, 145, 169, 169, 205, 205, 244, 244, 278, 278, 287, 287, 356, 356]}, "(ζ, ζ, 0)": {"ζ = 0": [0, 0, 0, 88, 118, 118, 125, 170, 186, 214, 224, 224, 268, 293, 293, 310, 340, 411], "ζ = 1/8*": [39, 45, 69, 90, 110, 124, 134, 180, 192, 214, 235, 240, 267, 284, 290, 307, 329, 405], "ζ = 1/4": [47, 82, 92, 108, 121, 135, 151, 202, 215, 215, 229, 264, 266, 277, 288, 303, 308, 388], "ζ = 3/8*": [32, 54, 125, 130, 147, 152, 158, 190, 208, 213, 249, 259, 266, 270, 292, 311, 316, 358], "ζ = 1/2": [23, 23, 140, 140, 156, 156, 165, 165, 208, 208, 253, 253, 266, 266, 321, 321, 322, 322]}, "(0, 0, ζ)": {"ζ = 0": [0, 0, 0, 88, 88, 118, 118, 170, 186, 224, 224, 250, 268, 268, 293, 293, 340, 430], "ζ = 1/8*": [14, 14, 35, 85, 85, 120, 120, 169, 186, 224, 224, 240, 268, 268, 293, 293, 348, 429], "ζ = 1/4*": [28, 28, 70, 79, 79, 123, 123, 166, 186, 219, 224, 224, 268, 268, 292, 292, 362, 427], "ζ = 3/8*": [42, 42, 69, 69, 103, 125, 125, 156, 186, 200, 224, 224, 268, 268, 292, 292, 376, 423], "ζ = 1/2": [54, 54, 59, 59, 126, 126, 130, 137, 186, 193, 224, 224, 268, 268, 292, 292, 382, 420]}}, "density_of_states": {"bin_width_cm-1": 25, "percent_of_modes": [0, 2, 8, 7, 8, 9, 6, 7, 10, 4, 12, 13, 4, 3, 4, 3, 1, 0]}, "mean_frequency_cm-1": 204, "mean_frequency_by_element_cm-1": {"K": 121, "Na": 222, "O": 270}, "debye_temperature_of_the_mean_frequency_K": 392, "widest_gap_cm-1": 0, "zero_point_energy_meV_per_atom": 38.0, "vibrational_free_energy_meV_per_atom": {"50 K": 38, "100 K": 34, "200 K": 18, "298 K": -8, "600 K": -129, "1000 K": -350}, "vibrational_entropy_J_per_K_mol_atoms": {"50 K": 2.8, "100 K": 9.2, "200 K": 21.1, "298 K": 29.8, "600 K": 46.3, "1000 K": 58.9}, "isochoric_heat_capacity_J_per_K_mol_atoms": {"50 K": 5.6, "100 K": 13.3, "200 K": 20.5, "298 K": 22.7, "600 K": 24.4, "1000 K": 24.7}, "isochoric_specific_heat_at_298_K_J_per_g_K": 0.873, "mean_on_site_force_constant_N_per_m": {"K": 42, "Na": 74, "O": 74}, "rms_displacement_along_one_axis_at_298_K_Å": {"K": 0.157, "Na": 0.115, "O": 0.112}, "rms_displacement_along_one_axis_at_0_K_Å": {"K": 0.067, "Na": 0.063, "O": 0.067}, "rms_displacement_by_axis_at_298_K_Å": {"K": {"c": 0.127, "perpendicular to c": 0.17}, "Na": {"c": 0.127, "perpendicular to c": 0.108}, "O": {"c": 0.11, "perpendicular to c": 0.113}}}, "ground_state": {"method": "r²SCAN", "program": "dft", "energy_above_hull_meV_per_atom": 2, "magnetic_order": "none"}, "notes_on_the_results": {"notes": ["The zone's boundary is listed only where a wave doubles the cell. The softest mode there has 86% of its kinetic energy on K and 12% on Na, and moves the atoms mostly perpendicular to c. K moves furthest.", "The spectrum has no gap wider than 6 cm⁻¹."]}, "run_times": {"this_property": ["r²SCAN single point, 20 runs: from 8 s (6 atoms, 256 k-points) to 27 s (12 atoms, 128 k-points) on 4 vCPUs (AMD EPYC), summing to 7.1 min.", "r²SCAN single point, 17 runs (24 atoms, 64 k-points): 12 to 18 s each on 16 vCPUs (AMD EPYC), summing to 4.2 min.", "r²SCAN DFPT permittivity and Born charges with their ground state (6 atoms, 96 k-points, further k-points of its own for the field's response): 13 s on 4 vCPUs (AMD EPYC).", "phonopy, phonon spectrum and thermal properties from given force constants (6 atoms): 2 s on 4 vCPUs (AMD EPYC).", "phonopy, phonon density of states from given force constants (6 atoms): 2 s on 4 vCPUs (AMD EPYC).", "phonopy, phonon dispersion from given force constants (6 atoms): 2 s on 4 vCPUs (AMD EPYC).", "Together these used 97 vCPU-minutes."]}}